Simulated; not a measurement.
{"formula": "Pb7Bi4Se13", "space_group": "C2/m", "property": "relaxed structure and ground state", "method": {"name": "LAK", "program": "VASP 6.6.1", "in_general": "The crystal is relaxed with density functional theory in VASP, a plane-wave PAW code, using LAK, a meta-GGA functional, with spin. DFT starts from a learned potential's guess (PET-MAD or PET-OMat) where that lies near the starting structure, and from the starting structure too where the guess goes far. A few collinear magnetic orders are tried wherever a moment survives, and the relaxation keeps the starting symmetry unless such an order lowers it. All this is at 0 K, for perfectly ordered crystals, without zero-point energy, spin–orbit coupling, a Hubbard U or long-range dispersion forces. VASP gives the energies, forces and stresses, and our own optimiser moves the atoms and the cell, with the stress corrected for the finite cutoff.", "caveats": ["Spin–orbit coupling, which is left out, may narrow or close this gap. In our tests on 266 insulators with bismuth, pooled over methods from PBE and r²SCAN to hybrids and G₀W₀, it took 0.45 eV off the gap in the median, and up to 1.7.", "The real crystal has Pb and Bi partly mixed. This is an ordered model of it."]}, "values": {"volume_Å3_per_atom": 32.46, "density_g_per_cm3": 7.06, "formation_energy_eV_per_atom": -0.546, "band_gap_eV": 1.26, "least_direct_gap_eV": 1.26, "magnetic_order": "none"}, "structure": {"cell": {"a": 14.647, "b": 4.358, "c": 24.593, "beta": 96.94}, "sites": [["Pb", "2a", 0, 0, 0], ["Pb", "4i", 0.1418, 0, 0.5436], ["Pb", "4i", 0.2518, 0, 0.2894], ["Pb", "4i", 0.4734, 0, 0.1606], ["Bi", "4i", 0.2564, 0, 0.9124], ["Bi", "4i", 0.4384, 0, 0.6238], ["Se", "2d", 0, 0.5, 0.5], ["Se", "4i", 0.0703, 0, 0.6496], ["Se", "4i", 0.1262, 0, 0.1151], ["Se", "4i", 0.1512, 0, 0.8105], ["Se", "4i", 0.2117, 0, 0.4072], ["Se", "4i", 0.3723, 0, 0.0435], ["Se", "4i", 0.3843, 0, 0.7288]], "relaxed_in": "LAK", "starting_structure": "a calculated one from the Materials Project", "before_relaxation": {"space_group": "C2/m", "cell": {"a": 14.303, "b": 4.3, "c": 23.938, "beta": 97.31}, "sites": [["Pb", "2a", 0, 0, 0], ["Pb", "4i", 0.1465, 0, 0.542], ["Pb", "4i", 0.2673, 0, 0.2819], ["Pb", "4i", 0.4892, 0, 0.1632], ["Bi", "4i", 0.2515, 0, 0.9133], ["Bi", "4i", 0.4385, 0, 0.6227], ["Se", "2d", 0, 0.5, 0.5], ["Se", "4i", 0.0767, 0, 0.6525], ["Se", "4i", 0.1264, 0, 0.1182], ["Se", "4i", 0.1423, 0, 0.8068], ["Se", "4i", 0.2078, 0, 0.4104], ["Se", "4i", 0.3684, 0, 0.0399], ["Se", "4i", 0.3769, 0, 0.7303]]}}, "notes_on_the_results": {"notes": ["Relaxed Pb₇Bi₄Se₁₃: space group C2/m, 24 atoms in the primitive cell, 32.46 Å³ per atom, 7.06 g/cm³", "Neighbours: Pb1 and Pb4 have 6 Se at 2.98 to 3.41 Å [PbSe₆ octahedron, uneven bonds, angles 79 to 99°]. Pb2 has 6 Se (5 at 2.93 to 3.19 and 1 at 3.62 Å). Pb3 has 3 Se (2 at 2.95 and 1 at 3.03 Å) [PbSe₃ trigonal pyramid; 2 more Se at 3.58 Å]. Bi1 has 6 Se at 2.78 to 3.46 Å [BiSe₆ octahedron, uneven bonds, angles 86 to 97°]. Bi2 has 6 Se at 2.79 to 3.28 Å [BiSe₆ octahedron, uneven bonds, angles 87 to 96°]. Se1 has 4 Pb at 3.11 Å and 2 Bi at 3.28 Å. Se2 has 1 Pb at 2.93 Å and 2 Bi at 2.93 Å. Se3 has 2 Bi at 2.91 Å and 3 Pb (1 at 3.19 and 2 at 3.41 Å). Se4 has 1 Bi at 2.78 Å and 2 Pb at 2.98 Å. Se5 has 4 Pb (1 at 3.03, 2 at 3.19 and 1 at 3.62 Å) and 2 Bi at 3.12 Å. Se6 has 3 Pb (1 at 3.07 and 2 at 3.14 Å) and 3 Bi (2 at 3.16 and 1 at 3.46 Å). Se7 has 1 Bi at 2.79 Å and 3 Pb (2 at 2.95 and 1 at 3.22 Å).", "DFT ends in this structure both from the starting structure and from a learned potential's guess.", "Formation energy: −0.546 eV per atom, from fcc Pb (space group Fm-3m), rhombohedral Bi (space group R-3m) and trigonal Se (space group P3_121).", "Magnetism: no moments survive from a start with parallel spins.", "Band gap (LAK): 1.26 eV, direct, at the zone-boundary point k = (1, 0, −0.5). Spin–orbit coupling, which is left out, may narrow or close this gap. In our tests on 266 insulators with bismuth, pooled over methods from PBE and r²SCAN to hybrids and G₀W₀, it took 0.45 eV off the gap in the median, and up to 1.7. Here k is in the reciprocal axes of the conventional cell."]}, "run_times": {"this_calculation": ["The learned potential PET-MAD, first guess at the structure, which DFT may not use (24 atoms): 15 s on 4 vCPUs (AMD EPYC).", "VASP, LAK single point, 2 runs (24 atoms, 12 k-points, spin-polarised, light settings): 5.0 to 5.9 min each on 16 vCPUs (AMD EPYC).", "The learned potential PET-OMat, finite-difference Hessian to precondition DFT's relaxation, 4 runs (24 atoms): 10 to 15 s each on 4 vCPUs (AMD EPYC), summing to 49 s.", "VASP, LAK relaxation, 3 runs (24 atoms, 12 k-points): from 12 min (5 steps) to 20 min (7 steps) on 16 vCPUs (AMD EPYC), summing to 50 min.", "VASP, LAK relaxation (24 atoms, 40 k-points, 4 steps): 17 min on 32 vCPUs (AMD EPYC).", "VASP, LAK single point with band energies (24 atoms, 20 k-points, bands at 64 k-points): 28 min on 16 vCPUs (Intel Xeon).", "Together these used 33 vCPU-hours."]}}